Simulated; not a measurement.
{"material": "amorphous Si₀.₈Sr₀.₂O₁.₃₁N₀.₃₃ on GaN", "family": "amorphous insulators on GaN and silicon carbide", "design": {"channel": "GaN", "host": "Si", "guest": "Sr", "share": 0.2, "nitrogen": 0.2}, "what": "one cell of amorphous Si₀.₈Sr₀.₂O₁.₃₁N₀.₃₃", "formula": "Sr9N14O58Si35", "method": "Quenched from the melt with the learned potential PET-MAD, which also gave the vibrations, and relaxed with its cell in r²SCAN (our DFT code). The gap with vibrations is from one snapshot, so its difference from the gap at rest is noisy. A gap is at Γ. It passes over one filled level for every 20 anions, and up to as many empty ones that are spread over fewer than ten atoms. The optical permittivity is from r²SCAN in VASP.", "check_against_measurements": {"summary": "Barriers for holes were compared with 18 photoemission values from three groups, mostly of simple oxides on GaN. A change of insulator within one group's values was 0.63 eV off, against 1.03 eV for predicting no change, but among the metal oxides alone it was hardly better than predicting no change. Barriers for electrons failed the same check (1.6 eV off, no better than no change), and oxynitrides, the interface's own dipole and the other properties are unchecked.", "properties": {"barrier for holes": {"bar": "missed, with an error in a change of 0.63 eV, where 0.5 was allowed and predicting no change gives 1.03", "least_change_taken_as_resolved": "0.65 eV"}}, "failed": {"barrier for electrons": "an error in a change of 1.63 eV, against a bar of 0.50 and 1.60 for predicting no change"}}, "known_limit": "Against 12 measured cases on GaN and SiC, ten of this method's conduction edges were within about 0.8 eV, as often high as low. MgO's was about 3 eV too low, and that of an oxide of Al and Ti 1.5 eV too high. So a change in the barrier for electrons between insulators was no better than predicting none.", "caveats": ["By our own rule, a cell is partly crystallised if its cations' strongest Bragg peak is over half a perfect crystal's. Glassy ones have 0.15 to 0.4 of it, and some lie between.", "The hybrid's gaps of these glasses can miss those of real films by about 2 eV either way. Silica's is 9.9 eV against a measured 8.9 (Afanas'ev and Stesmans, 2000), and MgO's barriers on GaN are 2.3 eV for holes and 0.1 for electrons, against a measured 1.2 and 2.8 (Supardan and colleagues, 2019)."], "quench_ps": 14.1, "partly_crystallised": false, "density_g_cm3": 2.801, "optical_permittivity_zz": 2.57, "gap_ev": {"r2scan": 4.109, "hse06": 5.117, "dielectric_dependent_pbe0": 7.118, "dielectric_dependent_pbe0_with_vibrations": 7.188}, "cations": {"Si": {"anions_around": 3.971, "median_bond_angstrom": 1.656}, "Sr": {"anions_around": 6.111, "median_bond_angstrom": 2.566}}, "largest_force_left_ev_angstrom": 0.044, "structure_from_learned_potential": {"lattice_angstrom": [[12.028, 0.0, 0.0], [0.0, 12.028, 0.0], [0.0, 0.0, 12.028]], "sites_fractional": [["O", 0.634, 0.6833, 0.5801], ["Sr", 0.8228, 0.1738, 0.683], ["O", 0.2066, 0.4614, 0.2636], ["Si", 0.0813, 0.0284, 0.8439], ["Si", 0.3969, 0.1446, 0.2399], ["O", 0.995, 0.9583, 0.9153], ["O", 0.9313, 0.2852, 0.8184], ["Si", 0.796, 0.1927, 0.3785], ["Si", 0.2757, 0.5149, 0.9774], ["O", 0.4181, 0.968, 0.7211], ["O", 0.3888, 0.2741, 0.5971], ["O", 0.8033, 0.8025, 0.2067], ["N", 0.1428, 0.7083, 0.617], ["O", 0.8844, 0.6518, 0.068], ["Si", 0.4495, 0.0646, 0.0137], ["N", 0.255, 0.6, 0.0892], ["O", 0.9998, 0.8409, 0.1162], ["Si", 0.8814, 0.153, 0.1474], ["O", 0.2805, 0.1458, 0.32], ["O", 0.1259, 0.0309, 0.0912], ["O", 0.8707, 0.2219, 0.4864], ["Sr", 0.4393, 0.6455, 0.4955], ["O", 0.3892, 0.4883, 0.6566], ["Si", 0.4223, 0.545, 0.7757], ["O", 0.1226, 0.6385, 0.2744], ["O", 0.793, 0.0188, 0.8452], ["Si", 0.1458, 0.5496, 0.1726], ["Si", 0.0396, 0.7256, 0.7093], ["O", 0.1078, 0.144, 0.9116], ["Si", 0.2097, 0.8165, 0.5522], ["O", 0.403, 0.2672, 0.183], ["Si", 0.6253, 0.4225, 0.767], ["Si", 0.8381, 0.3611, 0.8745], ["O", 0.9934, 0.8514, 0.715], ["N", 0.1414, 0.4942, 0.6884], ["Si", 0.4563, 0.3905, 0.5839], ["O", 0.6309, 0.3932, 0.1494], ["O", 0.5335, 0.9737, 0.529], ["N", 0.3094, 0.5783, 0.852], ["O", 0.1417, 0.932, 0.5827], ["Si", 0.3184, 0.0214, 0.799], ["O", 0.7437, 0.3028, 0.317], ["Sr", 0.8387, 0.9182, 0.368], ["O", 0.4896, 0.6579, 0.7367], ["Si", 0.2302, 0.5774, 0.3406], ["O", 0.1727, 0.2207, 0.5759], ["Si", 0.9062, 0.5127, 0.0784], ["Si", 0.5868, 0.0236, 0.4064], ["O", 0.6311, 0.9174, 0.3409], ["O", 0.227, 0.5546, 0.4743], ["N", 0.3231, 0.9304, 0.3374], ["N", 0.3875, 0.0384, 0.1419], ["Si", 0.7472, 0.353, 0.1879], ["Si", 0.345, 0.9102, 0.1928], ["O", 0.0795, 0.9486, 0.2976], ["O", 0.2199, 0.2355, 0.0678], ["O", 0.7887, 0.531, 0.533], ["O", 0.5763, 0.3771, 0.6479], ["N", 0.3314, 0.0604, 0.5371], ["Si", 0.0189, 0.9586, 0.632], ["Sr", 0.0527, 0.158, 0.4159], ["O", 0.1963, 0.9631, 0.8141], ["O", 0.4857, 0.6072, 0.1298], ["O", 0.0275, 0.0637, 0.7234], ["N", 0.3467, 0.8259, 0.5641], ["O", 0.8283, 0.8441, 0.9862], ["Sr", 0.1183, 0.3003, 0.7612], ["O", 0.6837, 0.5497, 0.7499], ["O", 0.1673, 0.7899, 0.4239], ["Si", 0.1347, 0.5697, 0.5727], ["Si", 0.6231, 0.6671, 0.7153], ["Si", 0.2942, 0.179, 0.6074], ["N", 0.7189, 0.3337, 0.813], ["O", 0.4246, 0.1971, 0.9845], ["O", 0.3708, 0.0054, 0.9197], ["O", 0.4163, 0.8019, 0.1527], ["O", 0.3463, 0.4043, 0.0128], ["N", 0.8762, 0.1209, 0.2837], ["Si", 0.3714, 0.662, 0.1665], ["Si", 0.8628, 0.9748, 0.9485], ["Si", 0.3478, 0.279, 0.0569], ["Sr", 0.4954, 0.4527, 0.2648], ["O", 0.0799, 0.6675, 0.826], ["N", 0.2146, 0.8498, 0.1803], ["O", 0.4674, 0.4389, 0.4631], ["Sr", 0.6119, 0.7538, 0.2165], ["O", 0.5114, 0.4617, 0.8356], ["N", 0.8703, 0.4677, 0.9521], ["O", 0.0145, 0.5587, 0.5043], ["O", 0.0389, 0.5057, 0.109], ["O", 0.0062, 0.2056, 0.1105], ["O", 0.6343, 0.6257, 0.3749], ["O", 0.8626, 0.0472, 0.0628], ["Si", 0.4096, 0.9472, 0.5841], ["Si", 0.8985, 0.6103, 0.5445], ["Si", 0.7131, 0.6346, 0.4786], ["Si", 0.3482, 0.0555, 0.3998], ["N", 0.477, 0.0995, 0.3499], ["O", 0.2936, 0.1434, 0.7435], ["O", 0.6793, 0.7625, 0.7855], ["O", 0.9331, 0.9929, 0.5399], ["N", 0.3489, 0.6398, 0.305], ["O", 0.1543, 0.4736, 0.9182], ["O", 0.6936, 0.1075, 0.4295], ["Si", 0.8781, 0.7841, 0.1019], ["Si", 0.0957, 0.9209, 0.1592], ["O", 0.7981, 0.252, 0.1097], ["O", 0.9251, 0.6557, 0.6721], ["Si", 0.1131, 0.1575, 0.0484], ["Sr", 0.609, 0.9411, 0.833], ["Si", 0.1947, 0.87, 0.3227], ["Si", 0.1682, 0.558, 0.8084], ["O", 0.571, 0.0204, 0.003], ["Sr", 0.8333, 0.6558, 0.8648], ["O", 0.8331, 0.7114, 0.4731], ["O", 0.8407, 0.4558, 0.1811]]}, "structure_after_r2scan": {"lattice_angstrom": [[12.052, -0.191, -0.089], [-0.191, 11.743, 0.02], [-0.089, 0.02, 12.135]], "sites_fractional": [["O", 0.6357, 0.6772, 0.5764], ["Sr", 0.8163, 0.1695, 0.6734], ["O", 0.2042, 0.4567, 0.2548], ["Si", 0.0777, 0.0243, 0.8477], ["Si", 0.4005, 0.1519, 0.2448], ["O", 0.9886, 0.9501, 0.9143], ["O", 0.924, 0.2826, 0.8105], ["Si", 0.799, 0.1945, 0.3785], ["Si", 0.2799, 0.5183, 0.9733], ["O", 0.4133, 0.9709, 0.7268], ["O", 0.3792, 0.2851, 0.6028], ["O", 0.8042, 0.8004, 0.211], ["N", 0.1383, 0.7032, 0.6111], ["O", 0.8808, 0.6486, 0.0678], ["Si", 0.4501, 0.0668, 0.0189], ["N", 0.2566, 0.6022, 0.0852], ["O", 0.9979, 0.8377, 0.1157], ["Si", 0.8843, 0.1521, 0.1502], ["O", 0.2858, 0.1535, 0.3241], ["O", 0.1262, 0.032, 0.092], ["O", 0.8762, 0.2277, 0.4841], ["Sr", 0.4399, 0.6553, 0.4894], ["O", 0.396, 0.5067, 0.6512], ["Si", 0.4283, 0.5551, 0.7745], ["O", 0.1245, 0.6358, 0.2693], ["O", 0.7882, 0.0196, 0.8512], ["Si", 0.1465, 0.5489, 0.1657], ["Si", 0.0394, 0.7166, 0.7044], ["O", 0.1024, 0.1443, 0.915], ["Si", 0.2064, 0.8165, 0.5516], ["O", 0.4071, 0.2766, 0.1862], ["Si", 0.6232, 0.4225, 0.7646], ["Si", 0.8326, 0.3569, 0.8681], ["O", 0.9912, 0.8432, 0.7118], ["N", 0.1463, 0.4882, 0.6848], ["Si", 0.4534, 0.4001, 0.5828], ["O", 0.6326, 0.3897, 0.1451], ["O", 0.5319, 0.9785, 0.5365], ["N", 0.3142, 0.5832, 0.8483], ["O", 0.1393, 0.9326, 0.5834], ["Si", 0.3144, 0.0223, 0.8038], ["O", 0.7426, 0.3016, 0.3143], ["Sr", 0.8362, 0.9154, 0.374], ["O", 0.503, 0.6718, 0.7463], ["Si", 0.2298, 0.5715, 0.3357], ["O", 0.1664, 0.2165, 0.5781], ["Si", 0.9059, 0.5085, 0.0738], ["Si", 0.586, 0.0264, 0.4138], ["O", 0.6259, 0.9161, 0.3509], ["O", 0.2222, 0.549, 0.4683], ["N", 0.3223, 0.9333, 0.3404], ["N", 0.3887, 0.0442, 0.1468], ["Si", 0.7477, 0.3489, 0.1848], ["Si", 0.3431, 0.9133, 0.1972], ["O", 0.0781, 0.9488, 0.2972], ["O", 0.2257, 0.2384, 0.0664], ["O", 0.7826, 0.5189, 0.5274], ["O", 0.5734, 0.3827, 0.6439], ["N", 0.3321, 0.0654, 0.5399], ["Si", 0.018, 0.9566, 0.6337], ["Sr", 0.0516, 0.1562, 0.4178], ["O", 0.1918, 0.9598, 0.8201], ["O", 0.4868, 0.6113, 0.13], ["O", 0.0271, 0.0613, 0.7267], ["N", 0.343, 0.8266, 0.5674], ["O", 0.8195, 0.8406, 0.9915], ["Sr", 0.1121, 0.2937, 0.7603], ["O", 0.6881, 0.5518, 0.7509], ["O", 0.1641, 0.7892, 0.4239], ["Si", 0.1333, 0.5614, 0.5677], ["Si", 0.6339, 0.672, 0.7119], ["Si", 0.2889, 0.1817, 0.6106], ["N", 0.7114, 0.3278, 0.8089], ["O", 0.4336, 0.2032, 0.9912], ["O", 0.3657, 0.0112, 0.9246], ["O", 0.4135, 0.8061, 0.1555], ["O", 0.3542, 0.4109, 0.0101], ["N", 0.876, 0.1198, 0.2857], ["Si", 0.3722, 0.6621, 0.1664], ["Si", 0.8597, 0.9728, 0.9513], ["Si", 0.3548, 0.2847, 0.059], ["Sr", 0.5117, 0.4595, 0.2695], ["O", 0.0837, 0.6623, 0.821], ["N", 0.2122, 0.8504, 0.1837], ["O", 0.4634, 0.4444, 0.4611], ["Sr", 0.6099, 0.7642, 0.215], ["O", 0.5107, 0.463, 0.8307], ["N", 0.8671, 0.4638, 0.9486], ["O", 0.0105, 0.5428, 0.5026], ["O", 0.0396, 0.5062, 0.0986], ["O", 0.0097, 0.2092, 0.114], ["O", 0.6353, 0.6259, 0.3707], ["O", 0.8685, 0.0436, 0.0659], ["Si", 0.4071, 0.9513, 0.5902], ["Si", 0.8971, 0.5968, 0.5418], ["Si", 0.713, 0.6285, 0.4761], ["Si", 0.3504, 0.0609, 0.4041], ["N", 0.4802, 0.1056, 0.3553], ["O", 0.2889, 0.1451, 0.7456], ["O", 0.7003, 0.7726, 0.7711], ["O", 0.932, 0.9936, 0.5426], ["N", 0.35, 0.6369, 0.3028], ["O", 0.1604, 0.469, 0.9129], ["O", 0.6977, 0.1088, 0.4367], ["Si", 0.8741, 0.7814, 0.1051], ["Si", 0.0947, 0.9201, 0.1606], ["O", 0.7968, 0.2456, 0.1101], ["O", 0.9255, 0.6394, 0.6695], ["Si", 0.114, 0.1612, 0.0503], ["Sr", 0.6048, 0.9345, 0.8388], ["Si", 0.1927, 0.871, 0.3237], ["Si", 0.1738, 0.5552, 0.8031], ["O", 0.5666, 0.0131, 0.0084], ["Sr", 0.8414, 0.6599, 0.864], ["O", 0.8364, 0.7045, 0.4736], ["O", 0.8458, 0.4514, 0.1792]]}, "run_times": ["r²SCAN and HSE06 on the channel's crystal in our DFT code (4 atoms): 11 s on 16 vCPUs (Intel Xeon).", "melt, quench and vibrations of the glass with PET-MAD, 6 runs (116 atoms): 1,119 to 1,646 s each on 4 vCPUs (AMD EPYC, Intel Xeon).", "r²SCAN relaxation of the glass in our DFT code, 6 runs (116 atoms): 174 to 798 s each on 16 vCPUs (Intel Xeon).", "levels of the glass in our DFT code, once with HSE06 and twice with dielectric-dependent PBE0, 6 runs (116 atoms): 270 to 473 s each on 16 vCPUs (AMD EPYC, Intel Xeon).", "melt and quench of the insulator on the channel with PET-MAD, 10 runs (295 atoms): 557 to 1,597 s each on 16 vCPUs (AMD EPYC, Intel Xeon).", "r²SCAN relaxation of the stack in our DFT code, 10 runs (385 atoms): 408 to 1,336 s each on 16 vCPUs (Intel Xeon)."]}